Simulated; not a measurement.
{"material": "amorphous SiO₂/largely crystalline HfO₂ with an oxide layer of 75% Ti and 25% Lu", "family": "dipole layers between amorphous silica and largely crystalline hafnia", "design": {"dopant": "Ti", "codopant": "Lu", "share": 25}, "added_cations_1e14_per_cm2": {"Lu": 1.81, "Ti": 5.44}, "method": "Learned potentials made this structure. NEP89 quenched the two films, and PET-MAD relaxed them, and then, with every mass set to 25 u, melted the middle of the stack at 5000 K, held it at 3200 K for 4.5 ps, cooled it to 1400 K in 9 ps and then to 100 K, and relaxed it. r²SCAN at 500 eV (PAW, Γ point, dipole correction) then relaxed it for up to 12 steps, towards 0.12 eV/Å. Atoms tagged 0 stayed where the potentials put them, and those tagged 2 moved as one body. The undoped stacks' and crystalline oxides' values were calculated beforehand in the DFT code, with the same PAW files. A threshold shift is the vacuum step of a blank, which is the same stack with a layer of HfO₂, less this stack's.", "check_against_measurements": "This method missed its check: for six elements, differences between mean shifts were 0.32 V off, where 0.25 was allowed and predicting no change gives 0.44. That supports a large change's direction, and not its size. The other quantities are unchecked. No measured shift was compared for Lu. Measured with Ti alone, in other stacks: about +0.25 V for 1 nm of its oxide (Maeng et al., Applied Physics Letters 96, 082905, 2010).", "limits": "There is no silicon channel, gate metal or fixed charge, and the layer was put at the interface by hand. The potentials have no explicit long-range electrostatics. PET-MAD's energies favour large dipoles more than r²SCAN's do, so it probably exaggerates differences between layers. The slab's free faces can set its gap. The melt's height is fixed by an assumed volume for each oxide, which the added thickness mostly repeats.", "note": "This is one small glass. Its step scatters from glass to glass by 0.6 to 1.2 V, depending on the layer, so only the mean of many is a prediction. A state's shares are as the DFT code divides it among the atoms, and another division would give other shares.", "zero_of_the_shifts": "The blank only adds HfO₂ to HfO₂, which should shift nothing, yet its vacuum step lies 0.26 ± 0.05 V from that of the stack with no layer, for an unknown cause. So the zero of these shifts is unsure by about that much, and those from the blank were mostly more negative than the measured ones. This layer's mean shift is negative from the blank and positive from the stack with no layer, so the calculation doesn't show which way it moves a threshold.", "threshold_shift_of_all_cells_V": {"mean": -0.099, "standard_error": 0.064, "cells": 126, "mean_from_the_stack_with_no_layer": 0.167}, "r2SCAN": {"vacuum_step_hafnia_less_silica_eV": -1.351, "slab_gap_eV": 3.171, "highest_filled_state_shares": {"Si": 0.0, "O": 0.94, "Hf": 0.03, "Ti": 0.03, "Lu": 0.0}, "lowest_empty_state_shares": {"Si": 0.0, "O": 0.22, "Hf": 0.02, "Ti": 0.75, "Lu": 0.0}, "threshold_shift_V": -0.444, "largest_force_left_eV_per_angstrom": 0.876, "dopants": {"Lu": {"effective_coordination_number": 5.89, "oxygen_bond_angstrom": 2.264, "share_of_its_oxygens_on_Si": 0.36, "share_of_its_oxygens_on_Hf": 0.55}, "Ti": {"effective_coordination_number": 4.4, "oxygen_bond_angstrom": 1.877, "share_of_its_oxygens_on_Si": 0.14, "share_of_its_oxygens_on_Hf": 0.64}}, "Si_O_Si_bridges": 46, "oxygens_on_one_Si": 4, "O_O_bonds": 0}, "structure_from_the_learned_potentials": {"cell_angstrom": [10.5, 10.5, 29.0], "elements": "Si O O Si O O Si O O O O O O O O O O O Si Si O Si O O O O Si Si O O Si O O Si Si O Si O Si Si O O O O Si Si O O O O O O O Si Si O O O Si Si Si O O Si O O O Si O O O Si O O O O Hf O O O O Hf O O O O Hf O O O O O O Hf O Hf O O Hf O O O O Hf Hf Hf Hf Hf O Hf Hf Hf Hf O Hf Hf Hf O Hf O O O O Hf O Hf O O O O O O O O O O Hf O O Hf O Hf O O O O O Ti O Lu O O Lu Ti O Ti O O O O Ti O O Ti O Ti O", "tags": "00100110100011011001000010011011101100100111100001101101110010010111010111121121111211222212122221221222112121112122112211122111221212221122211211111111111111111111111", "positions_angstrom": [[9.808, 4.388, 6.111], [6.827, 3.411, 7.904], [8.902, 9.283, 11.738], [0.954, 9.727, 6.558], [6.502, 7.398, 5.562], [4.975, 6.661, 9.905], [2.988, 4.482, 9.236], [2.878, 5.903, 8.466], [8.239, 7.562, 9.917], [0.759, 0.532, 5.572], [5.803, 4.938, 6.114], [9.678, 7.114, 7.566], [9.833, 1.099, 15.814], [4.309, 1.187, 11.676], [9.866, 4.404, 7.725], [3.194, 8.354, 9.495], [9.621, 1.225, 11.975], [4.779, 7.23, 7.399], [6.358, 0.833, 6.546], [8.576, 0.271, 11.232], [8.28, 4.0, 5.716], [10.03, 7.358, 6.003], [0.396, 3.266, 5.618], [7.738, 0.859, 7.445], [6.157, 4.477, 10.285], [0.888, 8.255, 5.877], [6.811, 3.658, 6.308], [8.261, 7.833, 11.518], [2.38, 9.959, 11.36], [4.859, 0.7, 7.262], [0.069, 4.284, 9.252], [0.814, 5.309, 12.596], [6.182, 2.866, 12.494], [3.263, 0.778, 7.696], [5.82, 3.379, 9.149], [3.45, 4.744, 10.788], [3.914, 7.117, 8.742], [10.159, 9.804, 7.58], [5.864, 1.646, 11.483], [6.037, 6.415, 6.757], [4.265, 3.652, 8.723], [0.167, 2.928, 13.413], [5.99, 1.972, 9.891], [1.591, 3.751, 9.01], [5.334, 7.318, 12.836], [0.844, 1.93, 6.423], [7.196, 6.24, 7.916], [6.655, 10.052, 5.565], [10.175, 5.834, 5.436], [1.706, 1.942, 11.416], [0.108, 5.755, 9.962], [2.39, 1.992, 6.986], [4.07, 8.079, 12.105], [2.887, 0.928, 10.919], [7.415, 8.677, 5.959], [6.82, 7.767, 12.267], [10.094, 3.318, 10.532], [3.127, 0.969, 9.306], [9.21, 0.554, 8.092], [8.287, 7.394, 8.334], [0.195, 2.421, 11.809], [6.299, 2.237, 5.701], [8.869, 8.301, 5.315], [2.812, 8.433, 11.105], [10.222, 1.77, 7.622], [9.382, 6.792, 12.101], [7.024, 0.515, 11.652], [4.962, 5.377, 10.895], [7.6, 8.695, 7.602], [8.916, 0.406, 9.653], [2.43, 9.941, 7.226], [0.393, 6.335, 11.478], [2.929, 5.838, 15.663], [7.698, 9.514, 15.714], [9.759, 5.447, 19.871], [6.219, 9.038, 23.674], [6.173, 4.472, 18.15], [8.26, 8.272, 17.899], [2.721, 9.041, 23.676], [9.694, 2.736, 19.585], [9.774, 8.06, 19.94], [9.782, 9.557, 18.513], [6.242, 0.343, 19.862], [4.465, 6.636, 21.671], [2.638, 7.989, 19.674], [6.035, 2.858, 19.559], [4.464, 2.638, 23.248], [9.717, 6.6, 23.632], [0.967, 9.36, 21.862], [2.717, 3.786, 23.685], [7.724, 4.958, 14.332], [6.215, 1.345, 23.618], [2.977, 8.235, 16.555], [2.718, 10.475, 22.142], [0.96, 1.39, 21.663], [6.219, 10.476, 22.146], [4.463, 1.385, 21.662], [2.873, 2.842, 19.84], [9.719, 10.48, 22.148], [9.719, 9.043, 23.68], [6.308, 5.57, 19.879], [4.468, 9.358, 21.857], [7.968, 1.389, 21.666], [4.469, 7.892, 23.252], [1.042, 1.682, 19.571], [7.83, 1.774, 19.504], [0.965, 2.638, 23.253], [1.389, 6.905, 16.331], [6.212, 3.787, 23.675], [0.948, 6.879, 19.604], [8.07, 6.91, 19.527], [9.725, 4.174, 18.122], [7.97, 7.892, 23.253], [6.478, 8.12, 19.733], [6.216, 5.226, 22.151], [2.716, 5.227, 22.158], [4.62, 7.272, 19.621], [4.25, 3.34, 17.732], [0.968, 7.894, 23.257], [9.715, 1.347, 23.623], [5.848, 7.842, 16.939], [2.496, 5.389, 20.068], [2.284, 2.11, 15.632], [9.717, 5.23, 22.159], [7.971, 6.638, 21.67], [2.632, 9.49, 18.162], [9.74, 0.279, 20.091], [6.042, 0.769, 16.868], [7.968, 4.112, 21.865], [7.972, 9.361, 21.86], [2.704, 0.274, 20.042], [2.718, 6.599, 23.629], [0.778, 8.233, 17.874], [2.713, 1.345, 23.613], [0.967, 4.113, 21.87], [6.221, 6.596, 23.623], [6.432, 9.492, 17.957], [0.923, 0.267, 18.126], [4.463, 4.109, 21.86], [7.966, 2.64, 23.252], [9.715, 3.789, 23.685], [4.442, 1.523, 19.475], [8.086, 5.7, 17.818], [0.963, 6.641, 21.675], [3.596, 0.812, 17.702], [7.56, 2.083, 14.751], [8.242, 0.389, 18.013], [2.706, 4.29, 18.612], [5.269, 7.355, 14.444], [7.647, 6.992, 16.021], [1.132, 5.671, 17.911], [4.547, 9.135, 18.687], [9.83, 5.058, 14.085], [0.443, 2.34, 15.26], [4.238, 5.873, 18.203], [3.983, 2.087, 16.308], [1.167, 3.25, 18.18], [10.088, 6.732, 15.435], [1.483, 7.536, 11.342], [10.241, 3.88, 15.998], [6.58, 3.442, 14.2], [7.879, 3.213, 17.918], [5.029, 2.906, 15.113], [7.829, 0.728, 16.016], [5.892, 5.368, 16.28], [4.533, 6.668, 16.089], [5.238, 5.739, 12.428]]}, "structure_after_r2SCAN": {"cell_angstrom": [10.5, 10.5, 29.0], "elements": "Si O O Si O O Si O O O O O O O O O O O Si Si O Si O O O O Si Si O O Si O O Si Si O Si O Si Si O O O O Si Si O O O O O O O Si Si O O O Si Si Si O O Si O O O Si O O O Si O O O O Hf O O O O Hf O O O O Hf O O O O O O Hf O Hf O O Hf O O O O Hf Hf Hf Hf Hf O Hf Hf Hf Hf O Hf Hf Hf O Hf O O O O Hf O Hf O O O O O O O O O O Hf O O Hf O Hf O O O O O Ti O Lu O O Lu Ti O Ti O O O O Ti O O Ti O Ti O", "tags": "00100110100011011001000010011011101100100111100001101101110010010111010111121121111211222212122221221222112121112122112211122111221212221122211211111111111111111111111", "positions_angstrom": [[9.808, 4.388, 6.111], [6.827, 3.411, 7.904], [8.878, 9.27, 11.766], [0.954, 9.727, 6.558], [6.502, 7.398, 5.562], [4.942, 6.664, 9.93], [2.99, 4.475, 9.224], [2.878, 5.903, 8.466], [8.287, 7.585, 9.894], [0.759, 0.532, 5.572], [5.803, 4.938, 6.114], [9.678, 7.114, 7.566], [9.618, 1.07, 15.446], [4.356, 1.22, 11.677], [9.866, 4.404, 7.725], [3.236, 8.395, 9.466], [9.783, 1.119, 11.856], [4.779, 7.23, 7.399], [6.358, 0.833, 6.546], [8.602, 0.257, 11.225], [8.28, 4.0, 5.716], [10.03, 7.358, 6.003], [0.396, 3.266, 5.618], [7.738, 0.859, 7.445], [6.15, 4.519, 10.255], [0.888, 8.255, 5.877], [6.811, 3.658, 6.308], [8.299, 7.817, 11.483], [2.427, 10.012, 11.366], [4.859, 0.7, 7.262], [0.094, 4.298, 9.198], [0.932, 5.359, 12.497], [6.182, 3.012, 12.41], [3.263, 0.778, 7.696], [5.824, 3.391, 9.147], [3.435, 4.728, 10.781], [3.914, 7.117, 8.742], [10.159, 9.804, 7.58], [5.904, 1.725, 11.497], [6.037, 6.415, 6.757], [4.265, 3.652, 8.723], [-0.004, 3.031, 13.15], [6.012, 1.99, 9.893], [1.602, 3.746, 8.968], [5.373, 7.345, 12.772], [0.844, 1.93, 6.423], [7.196, 6.24, 7.916], [6.655, 10.052, 5.565], [10.175, 5.834, 5.436], [1.761, 2.017, 11.346], [0.172, 5.765, 9.9], [2.39, 1.992, 6.986], [4.106, 8.128, 12.09], [2.942, 0.974, 10.912], [7.415, 8.677, 5.959], [6.841, 7.717, 12.158], [10.059, 3.296, 10.402], [3.162, 0.98, 9.302], [9.21, 0.554, 8.092], [8.287, 7.394, 8.334], [0.209, 2.413, 11.638], [6.299, 2.237, 5.701], [8.869, 8.301, 5.315], [2.858, 8.497, 11.071], [10.222, 1.77, 7.622], [9.45, 6.788, 12.007], [7.099, 0.632, 11.709], [4.94, 5.366, 10.89], [7.6, 8.695, 7.602], [8.87, 0.347, 9.636], [2.43, 9.941, 7.226], [0.481, 6.378, 11.391], [2.964, 5.75, 15.319], [7.306, 9.883, 15.498], [9.837, 5.528, 19.437], [6.34, 9.122, 23.196], [6.212, 4.478, 17.78], [8.342, 8.333, 17.394], [2.842, 9.124, 23.198], [9.753, 2.756, 19.142], [9.892, 8.116, 19.427], [9.896, 9.602, 18.01], [6.358, 0.385, 19.492], [4.587, 6.719, 21.194], [2.796, 8.013, 19.138], [6.06, 2.969, 19.217], [4.585, 2.721, 22.77], [9.838, 6.683, 23.155], [1.088, 9.443, 21.385], [2.838, 3.87, 23.207], [7.659, 5.268, 13.989], [6.336, 1.428, 23.141], [3.126, 8.144, 16.138], [2.839, 10.558, 21.664], [1.081, 1.473, 21.185], [6.34, 10.559, 21.668], [4.584, 1.468, 21.184], [2.968, 2.822, 19.359], [9.84, 10.563, 21.671], [9.84, 9.126, 23.202], [6.365, 5.703, 19.421], [4.59, 9.441, 21.379], [8.089, 1.472, 21.188], [4.59, 7.975, 22.774], [1.123, 1.682, 19.095], [7.84, 1.849, 19.084], [1.086, 2.721, 22.775], [1.404, 6.892, 15.888], [6.333, 3.87, 23.198], [1.076, 6.943, 19.138], [8.165, 6.997, 19.06], [9.781, 4.22, 17.756], [8.091, 7.975, 22.775], [6.632, 8.256, 19.393], [6.337, 5.31, 21.674], [2.837, 5.31, 21.68], [4.802, 7.371, 19.116], [4.262, 3.364, 17.27], [1.089, 7.977, 22.78], [9.837, 1.43, 23.145], [5.883, 7.628, 16.943], [2.544, 5.429, 19.612], [2.001, 2.15, 15.096], [9.839, 5.313, 21.681], [8.092, 6.721, 21.193], [2.722, 9.566, 17.66], [9.968, 0.282, 19.615], [6.119, 1.05, 17.007], [8.089, 4.195, 21.388], [8.093, 9.444, 21.382], [2.786, 0.305, 19.488], [2.839, 6.682, 23.151], [0.908, 8.284, 17.364], [2.834, 1.428, 23.136], [1.088, 4.196, 21.393], [6.342, 6.679, 23.145], [6.555, 9.556, 17.606], [1.011, 0.321, 17.57], [4.584, 4.192, 21.382], [8.087, 2.724, 22.775], [9.836, 3.872, 23.207], [4.605, 1.49, 18.862], [8.108, 5.685, 17.422], [1.085, 6.724, 21.197], [3.635, 0.833, 17.004], [7.434, 2.566, 14.77], [8.343, 0.415, 17.681], [2.767, 4.259, 18.222], [5.441, 7.414, 14.373], [7.54, 6.882, 15.636], [1.121, 5.698, 17.464], [4.648, 9.368, 18.272], [9.76, 5.11, 13.785], [0.208, 2.364, 14.934], [4.269, 5.834, 17.795], [3.683, 2.264, 15.818], [1.231, 3.255, 17.712], [10.119, 6.766, 15.071], [1.525, 7.607, 11.283], [10.118, 3.928, 15.671], [6.398, 3.799, 14.077], [7.917, 3.23, 17.505], [4.791, 2.873, 14.654], [7.712, 1.035, 15.866], [5.897, 5.181, 15.824], [4.461, 6.604, 15.901], [5.182, 5.75, 12.436]]}, "run_times": ["melt and quench of 2 cells with the learned potential PET-MAD, 64 runs (167 atoms): 2,076 to 5,847 s each on 4 vCPUs (AMD EPYC, Intel Xeon).", "r²SCAN relaxation, 128 runs (167 atoms): 122 to 1,165 s each on 16 vCPUs (AMD EPYC, Intel Xeon).", "HSE06 single point, 4 runs (167 atoms): 754 to 1,381 s each on 16 vCPUs (Intel Xeon)."]}